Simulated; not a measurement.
{"formula": "Cu2HfTe2S", "space_group": "C2/m", "property": "Bader charges", "method": {"name": "r²SCAN, with Bader's analysis of the density", "program": "our DFT code", "known_error": "In our tests on over 100 crystals, our DFT code's and VASP's mean charges of an element differed by 0.01 e in the median, and by about 0.3 e at most, in perchlorates, where our DFT code's match a calculation with all the electrons."}, "notes": ["Sites are numbered by element in the order of the structure's list, and are given only where an element's atoms differ by 0.05 e or more.", "A Bader charge is not an oxidation state: in a salt it's usually smaller, and in an alloy it also counts how the atoms share the space.", "Our own script averages the atoms' charges, and gives any maximum of the density on a bond between two like atoms of a non-metal or metalloid to those atoms.", "The values leave out spin–orbit coupling.", "The remaining notes are on the crystal's structure and ground state.", "r²SCAN puts Cu's and Ag's filled d levels too high, so such a compound's gap is typically 0.6 to 1.1 eV too narrow, and can close."], "structure": {"cell": {"a": 19.547, "b": 3.986, "c": 7.227, "beta": 98.42}, "sites": [["Cu", "4i", 0.0415, 0, 0.1614], ["Cu", "4i", 0.2872, 0, 0.5772], ["Hf", "4i", 0.3608, 0, 0.9498], ["Te", "4i", 0.2505, 0, 0.2161], ["Te", "4i", 0.4209, 0, 0.625], ["S", "4i", 0.083, 0, 0.8789]], "relaxed_in": "r²SCAN", "starting_structure": "a calculated one from the Open Quantum Materials Database"}, "values": {"mean_charges_e": {"Cu": 0.19, "Hf": 1.92, "Te": -0.62, "S": -1.07}, "charges_of_unlike_sites_e": {"Cu1": 0.26, "Cu2": 0.13, "Te1": -0.75, "Te2": -0.49}, "mean_basin_volumes_Å3": {"Cu": 14.5, "Hf": 14.1, "Te": 34.5, "S": 27.2}}, "ground_state": {"method": "r²SCAN", "program": "our DFT code", "energy_above_hull_meV_per_atom": 26, "magnetic_order": "none"}, "run_times": {"this_property": ["Our DFT code, r²SCAN single point with Bader charges (12 atoms, 144 k-points): 59 s on 4 vCPUs (AMD EPYC)."]}}